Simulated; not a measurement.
{"formula": "La5SbSe4", "space_group": "I4/mmm", "property": "band gap", "method": {"name": "HSE06, without phonons or spin–orbit coupling", "program": "dft", "known_error": "In our tests HSE06 closed several narrow gaps, of up to 0.3 eV, and an optical one of 0.75 eV. A zero can also be false where the real crystal has a lower symmetry."}, "notes": ["The calculation keeps the crystal's symmetry, so it could miss a gap that needs orbitals or charges to order, or atoms to pair."], "structure": {"cell": {"a": 4.375, "c": 30.834}, "sites": [["La", "2a", 0, 0, 0], ["La", "4e", 0, 0, 0.201], ["La", "4e", 0, 0, 0.3967], ["Sb", "2b", 0, 0, 0.5], ["Se", "4e", 0, 0, 0.1014], ["Se", "4e", 0, 0, 0.2989]], "relaxed_in": "r²SCAN+rVV10", "starting_structure": "a guess, made by putting other elements into a known structure and scaling its cell"}, "values": {"band_gap_eV": 0.0, "band_gap_with_spin_orbit_eV": null}, "ground_state": {"method": "r²SCAN+rVV10", "program": "dft", "energy_above_hull_meV_per_atom": 21, "band_gap_eV": 0.0, "band_gap_with_spin_orbit_eV": 0.0, "magnetic_order": "none"}, "notes_on_the_results": {"notes": ["HSE06 with spin–orbit coupling wasn't run, since so plain a metal would have no gap with it either.", "The remaining notes are on the crystal's structure and ground state.", "Another structure of this formula, one from Alexandria in space group Immm, lies 9 meV per atom below the crystal."]}, "run_times": {"this_property": ["HSE06 single point with band energies (10 atoms, 49 k-points, bands at 8 k-points): 50 s on 16 vCPUs (Intel Xeon)."]}}